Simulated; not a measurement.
{"formula": "CsBaPaS4", "space_group": "I4mm", "property": "relaxed structure and formation energy", "method": {"name": "r²SCAN+rVV10", "program": "dft", "known_error": "On compounds of Pa to Cm in our tests, with or without rVV10, it missed over 50 measured formation enthalpies by 0.07 to 0.08 eV per atom and 147 volumes by 2.2% on average. Its competing phases and elements may have used any of our builds. Put on one zero, their energies agreed within 0.13 meV per atom in nine of ten, but about one magnetic run in fifty ended in another state."}, "notes": ["A learned potential took the relaxation's first steps, and DFT finished it. No distortion of lower symmetry was looked for, except any that an order of spins or orbitals brings, so the crystal may be unstable against one.", "The values with spin–orbit coupling rest on a further run, with no atom moved. All the others leave it out. With Pa to Cm we haven't tested the coupling's effect on the formation energy against measurement, and it can differ much between functionals and between programs.", "The hull is built from a list of measured and predicted phases of these elements, in the same method. Most of those were relaxed by a learned potential and then loosely by DFT, which in a few left the potential's cell as it was.", "In our tests the cohesive energies of Th to Cm missed by up to 1 eV per atom.", "A label such as S1 counts that element's sites, in the structure's order.", "The formation energy is relative to bcc Cs, bcc Ba, tetragonal Pa and orthorhombic S₈.", "Our list of phases has no other structure of this formula, so none was compared.", "Few compounds of Pa have been made, so a missing competing phase is likelier than usual.", "Protactinium has no stable isotope, so this crystal is radioactive.", "The gap in r²SCAN+rVV10 is typically 20 to 30% too narrow, by our tests.", "With spin–orbit coupling a gap in r²SCAN+rVV10 is usually too narrow, so it needn't be nearer the real one than the gap without."], "values": {"formation_energy_eV_per_atom": -1.992, "energy_above_hull_meV_per_atom": 32, "cohesive_energy_eV_per_atom": 5.16, "band_gap_eV": 1.76, "gap_is_direct": true, "least_direct_gap_eV": 1.76, "density_g_per_cm3": 4.67, "volume_Å3_per_atom": 32.01, "magnetic_order": "none", "formation_energy_with_spin_orbit_eV_per_atom": -2.001, "band_gap_with_spin_orbit_eV": 1.53, "least_direct_gap_with_spin_orbit_eV": 1.53, "dimensions_of_bonding": 3, "is_polar": true, "nearest_neighbours_Å": {"Pa–S": 2.56, "Ba–S": 3.21, "Cs–S": 3.26}, "neighbours": {"Cs": "9 S (1 at 3.26, 4 at 3.62 and 4 at 3.72 Å)", "Ba": "9 S (1 at 3.21, 4 at 3.39 and 4 at 3.72 Å)", "Pa": "6 S (1 at 2.56, 1 at 2.58 and 4 at 2.63 Å) [PaS₆ octahedron, angles 85 to 95°]", "S1": "1 Pa at 2.56 Å, 1 Ba at 3.21 Å and 4 Cs at 3.72 Å", "S2": "1 Pa at 2.58 Å, 1 Cs at 3.26 Å and 4 Ba at 3.72 Å", "S3": "2 Pa at 2.63 Å (171° apart), 2 Ba at 3.39 Å and 2 Cs at 3.62 Å"}, "lowest_mixture_of_other_formulas": [{"formula": "Ba5Pa3S12", "space_group": "P-62m", "share_of_atoms": 0.369, "formation_energy_eV_per_atom": -2.245, "structure_is_by_analogy": true}, {"formula": "Cs3Ba2PaS6", "space_group": "C2/m", "share_of_atoms": 0.304, "formation_energy_eV_per_atom": -2.003, "structure_is_from": "Alexandria"}, {"formula": "CsPaS3", "space_group": "Pm-3m", "share_of_atoms": 0.299, "formation_energy_eV_per_atom": -1.846, "structure_is_from": "Alexandria"}, {"formula": "Cs3PaS8", "space_group": "I-42m", "share_of_atoms": 0.028, "formation_energy_eV_per_atom": -1.238, "structure_is_by_analogy": true}], "energy_above_that_mixture_meV_per_atom": 32}, "structure": {"cell": {"a": 5.251, "c": 16.249}, "sites": [["Cs", "2a", 0, 0, 0], ["Ba", "2a", 0, 0, 0.2854], ["Pa", "2a", 0, 0, 0.6406], ["S", "2a", 0, 0, 0.4828], ["S", "2a", 0, 0, 0.7995], ["S", "4b", 0, 0.5, 0.1535]], "relaxed_in": "r²SCAN+rVV10", "before_relaxation": {"source": "a calculated one from the Alexandria database", "space_group": "I4mm", "cell": {"a": 5.303, "c": 16.399}, "sites": [["Cs", "2a", 0, 0, 0], ["Ba", "2a", 0, 0, 0.2852], ["Pa", "2a", 0, 0, 0.642], ["S", "2a", 0, 0, 0.4854], ["S", "2a", 0, 0, 0.7995], ["S", "4b", 0, 0.5, 0.1546]]}}, "notes_on_the_results": {"notes": ["Through its 9 S, Ba shares faces with 4 Ba and 4 Pa, and corners with 4 Ba and 1 Pa. Through its 6 S, Pa shares faces with 4 Ba, and corners with 1 Ba and 4 Pa (Pa–S–Pa 171°). That count leaves out Cs.", "No moments survive from a start with parallel spins.", "The band gap is direct, at the zone-boundary point k = (0.5, 0.5, 0). The conduction bands are as low at Γ, to within 0.01 eV. Here k is in the reciprocal axes of the conventional cell."]}, "run_times": {"relaxation_and_ground_state": ["The learned potential PET-MAD, first guess at the structure, which DFT may not use (7 atoms): 11 s on 4 vCPUs (AMD EPYC).", "r²SCAN+rVV10 single point, 3 runs (7 atoms): from 10 s (200 k-points) to 12 s (36 k-points, spin-polarised) on 4 vCPUs (Intel Xeon), summing to 33 s.", "r²SCAN+rVV10 relaxation (7 atoms, 36 k-points, 6 steps): 13 s on 4 vCPUs (Intel Xeon).", "r²SCAN+rVV10 single point with band energies, 2 runs (7 atoms, 36 k-points): 9 s (bands at 16 k-points) and 14 s (bands at 50 k-points) on 4 vCPUs (Intel Xeon).", "r²SCAN+rVV10+SOC single point with band energies (7 atoms, 32 k-points, bands at 9 k-points): 12 s on 4 vCPUs (Intel Xeon).", "r²SCAN+rVV10+SOC single point with band energies (7 atoms, 32 k-points, with a search for the band edges over many further k-points): 9 s on 16 vCPUs (Intel Xeon).", "Together these used 8.5 vCPU-minutes."]}}